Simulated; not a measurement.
{"formula": "Zr6VZn5", "space_group": "Cmmm", "property": "electric field gradients and quadrupole couplings", "method": {"name": "r²SCAN", "program": "dft", "known_error": "In our tests on 74 crystals, none a known magnet or with a U, 83 quadrupole couplings lay typically 10% from the measured ones, but small ones can be far off, and in four salts with nearly degenerate d orbitals Fe's Mössbauer splittings were mostly 1.6 to 3 times too large."}, "notes": ["The gradients are for atoms at rest. Vzz is the tensor's principal value of largest size. A coupling is the size of eQVzz/h, for the isotope's tabulated quadrupole moment Q (Stone, IAEA, INDC(NDS)-0833, 2021). A site's number counts its element's sites in the structure's order.", "The gradients are those of the magnetic state, whose order, uneven filling of the orbitals or slight distortion can give a site a gradient or an asymmetry that the structure's symmetry forbids. Where it makes a site's atoms differ, the largest is given. An NQR line leaves out the hyperfine field of that order, which would split it.", "The remaining notes are on the crystal's structure and ground state.", "r²SCAN can give a metal moments that are too large, or that the real one lacks, and can choose the wrong order."], "caution": "Some of these results are doubtful; see the notes after them.", "structure": {"cell": {"a": 4.724, "b": 14.16, "c": 6.655}, "sites": [["Zr", "4k", 0, 0, 0.2522], ["Zr", "8n", 0, 0.3322, 0.2487], ["V", "2b", 0.5, 0, 0], ["Zn", "2c", 0.5, 0, 0.5], ["Zn", "4i", 0, 0.1614, 0], ["Zn", "4j", 0, 0.1671, 0.5]], "relaxed_in": "r²SCAN", "starting_structure": "a calculated one from the Alexandria database"}, "values": {"sites": {"Zr1": {"Vzz_1e21_V_per_m2": 1.27, "asymmetry": 0.15, "isotope": "91Zr", "quadrupole_coupling_size_MHz": 5.42, "highest_NQR_line_MHz": 1.62}, "Zr2": {"Vzz_1e21_V_per_m2": -1.2, "asymmetry": 0.43, "isotope": "91Zr", "quadrupole_coupling_size_MHz": 5.11, "highest_NQR_line_MHz": 1.48}, "V": {"Vzz_1e21_V_per_m2": 0.68, "asymmetry": 0.05, "Vzz_axis": "along c", "isotope": "51V", "quadrupole_coupling_size_MHz": 0.852, "highest_NQR_line_MHz": 0.183}, "Zn1": {"Vzz_1e21_V_per_m2": -0.88, "asymmetry": 0.3, "isotope": "67Zn", "quadrupole_coupling_size_MHz": 2.6, "highest_NQR_line_MHz": 0.768}, "Zn2": {"Vzz_1e21_V_per_m2": 0.97, "asymmetry": 0.41, "isotope": "67Zn", "quadrupole_coupling_size_MHz": 2.85, "highest_NQR_line_MHz": 0.829}, "Zn3": {"Vzz_1e21_V_per_m2": -0.48, "asymmetry": 0.43, "isotope": "67Zn", "quadrupole_coupling_size_MHz": 1.41, "highest_NQR_line_MHz": 0.409}}}, "ground_state": {"method": "r²SCAN", "program": "dft", "energy_above_hull_meV_per_atom": 9, "magnetic_order": "antiferromagnetic", "kind_of_order_is_decided_in_this_method": false}, "notes_on_the_results": {"notes": ["By Löwdin's projections, V's d orbitals hold 3.85 electrons, and dxy + dx²−y² − (dxz + dyz)/2 − dz² is +0.02, with z along the axis of Vzz. These counts move charge from anions to cations, so they compare only between sites with like neighbours, and to about 0.03 electron. A positive imbalance makes Vzz more positive, but uneven p orbitals, which aren't counted, often outweigh it.", "At Zr1, Zr2, Zn1, Zn2 and Zn3, a coarser mesh of k-points may change the gradient by up to a quarter, or by 0.04 × 10²¹ V/m² where it is small.", "The remaining notes are on the crystal's structure and ground state.", "The magnetic order is undecided, since the lowest states are too close to rank with confidence."]}, "run_times": {"this_property": ["r²SCAN single point with electric field gradients, 2 runs (24 atoms, spin-polarised): 94 s (192 k-points) and 4.4 min (640 k-points) on 16 vCPUs (AMD EPYC).", "r²SCAN single point (24 atoms, 192 k-points, spin-polarised): 2.0 min on 16 vCPUs (AMD EPYC).", "Together these used 2.1 vCPU-hours."]}}